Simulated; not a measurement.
{"fragment": "Mo((CH3)3CN)2(N(CH3)2)2", "formula": "MoC12H30N4", "covered_by": "(CH3)3CN*, 3 in the cell, or 1.8 a nm²", "face": "Mo(321)", "about": "Part of a network of reactions for the thermal atomic layer deposition of Mo on itself. The slab was cut from the crystal at rev-vdW-DF2's lattice (a = 3.149 Å), and is 8.2 Å thick, with its lowest 45% of atoms held. It has narrow (110) terraces, between close-packed steps. In rev-vdW-DF2's tests of this slab with Cl, CO and an adatom, a finer k-mesh than the energies' moved an energy of adsorption by up to 0.02 eV (0.9%), a wider cell (where the site was the same) by 0.010 eV (0.5%), and more held layers by 0.007 eV (0.4%), where the percentages are of those energies' mean size.", "method": "Plane-wave PAW DFT in our DFT code. rev-vdW-DF2 made the structures and vibrations, from starts that learned potentials proposed, and r²SCAN+rVV10, optB88-vdW and RPBE are single points on those structures. optB88-vdW is close kin to rev-vdW-DF2, so their agreement shows little. RPBE has no dispersion, so it binds large fragments too weakly, to the slab and to each other. A star marks what is adsorbed. Energies are electronic, with no zero-point energy unless they say so. PET-MAD ran with D3 dispersion. The slab is Mo99, with its lowest 45 atoms held, in a cell of 1.67 nm² by 27.5 Å, with a dipole correction. Its k-mesh is 2×2 shifted for structures and 2×2 shifted for energies, which are extrapolated from a Gaussian smearing of 0.2 eV. Each energy had a search for lower electronic states. rev-vdW-DF2's also tested for a magnet, and the other methods have spin only where it found one. In a bond or a structure the slab's atoms are marked (s) and the layer's (l), and z is from the slab's highest atom under the layer alone. Atoms count as bonded within 1.22 times the sum of their covalent radii plus 0.1 Å, and hollows of different stacking aren't told apart. Wavenumbers are with the slab held still, so by the reduced mass the stretch of a bond to one of its atoms is too low, by up to about half where that atom is much the lighter. The layer is held still too, so the stretch of a heavy atom's bond to one of its light atoms can be several times too low. The layer's copies are spectators, and whatever the equation names is added to them. Every structure has that same count, which stay whole on the slab but are arranged anew, and its energy is taken against the layer alone, as its own search arranged it, which needn't be the lowest way. What is added can squeeze the spectators into the rest of a small cell, which can cost more than on a wide face at this coverage. Only a metal atom that is added, bare or in a complex, may bond to spectators, and not if one of its ligands is their like. Any other bond to one counts as another species, and so as another step. Whether such a layer would form, or last at a process's temperature, isn't tested here.", "the_layer_alone_in_rev-vdW-DF2": {"copies_by_their_bonds": {"N to 3 Mo": 3}}, "known_errors": ["Against 9 binding energies of H, O and small molecules on Ru, Rh and Ir, derived from measurements, the mean absolute error was 0.33 eV (29% of the mean size) in rev-vdW-DF2, 0.49 (43%) in r²SCAN+rVV10, 0.33 (29%) in optB88-vdW and 0.29 (25%) in RPBE. In rev-vdW-DF2, all of them were too strong. RPBE's error is mostly that of NH₃ and two alkanes, which it binds too weakly or not at all. In rev-vdW-DF2, 7 differences between them of over 0.2 eV (0.61 on average) were 25% off, and 100% had the right sign. So rev-vdW-DF2 missed our pass mark (0.2 eV and 25%, with differences under 50% off and 85% right in sign). Trends between faces are barely tested. No measured case had a halogen, a precursor or a large ligand, or was on Mo or a compound.", "In all 26 whole reactions that were checked against tabulated enthalpies (of metal halides, carbonyls and RuO₄), all four methods put the way from the gaseous precursor to the film too far uphill, by a mean 1.6 to 1.9 eV a molecule (47% to 57% of the mean size). Their spread doesn't show this error, and how it's shared among the steps is unknown.", "That check is of clean faces. Among spectators only two values were checked, water's binding among O on Ru and CO's barrier to burning among O on Rh (with 0.44 of a layer, against the measured 0.5), and the mean absolute error was 0.18 eV (20% of the mean size) in rev-vdW-DF2, 0.33 (37%) in r²SCAN+rVV10, 0.18 (21%) in optB88-vdW and 0.27 (30%) in RPBE. These are too few for a pass.", "A lower arrangement may exist. A fragment that is no step's reactant has seldom had such a start.", "Of 161 random states and tops on covered faces, a search twice as long from another seed found one lower by over 0.1 eV for 29 (18%), by 1.12 eV at most, and only a higher one for 25. It found one for 1 of the 2 that had none.", "In 14 random cases with no spin in the narrower cells, VASP's r²SCAN+rVV10 gave the saddles' heights over their two ends within 0.008 eV of this program's on average (1.0% of their mean size), and 0.04 eV at worst."], "search": "The learned potential PET-MAD relaxed 56 starts, and then 32 changes to the lowest. The starts brought the free molecule down onto the layer or into a hole in it, or took its poses from the clean face, so a lower form may lie behind a barrier. One more had DFT's state on the clean face, held while the spectators settled. Some were set aside, as it broke up (6 starts). Another learned potential relaxed the lowest again. DFT relaxed 5 of the proposed structures.", "reaction": "Mo((CH3)3CN)2(N(CH3)2)2(g) → Mo((CH3)3CN)2(N(CH3)2)2*", "its_energy_eV": {"covered": {"rev-vdW-DF2": -3.65, "r²SCAN+rVV10": -4.21, "optB88-vdW": -3.93, "RPBE": 0.35, "range": "4.56 eV, 150% of their mean size (0.56 eV without RPBE)", "signs": "differ, but only by RPBE's"}, "clean": {"rev-vdW-DF2": -4.97, "r²SCAN+rVV10": -5.71, "optB88-vdW": -4.96, "RPBE": -0.73}}, "rise_from_the_clean_face_eV": {"rev-vdW-DF2": 1.32, "r²SCAN+rVV10": 1.5, "optB88-vdW": 1.03, "RPBE": 1.08, "range": "0.47 eV, 38% of their mean size (0.47 eV without RPBE)", "signs": "agree"}, "entrance": "PET-MAD pressed the molecule through the layer onto the slab and lifted it off in several ways, and DFT relaxed only the highest point of the lowest one or two, with the height of its centre held and springs that keep its bonds from stretching far, which can raise it. A point whose layer then moved by over 0.8 Å is passed over, so the easiest way in may be lower. It lay 5.7 Å from the slab, and at -0.24 eV against the free molecule in rev-vdW-DF2. So no clear barrier over the gas was seen, but the potential may hide one further in. The layer moved by up to 0.3 Å in that relaxation, so a point further in may lie higher.", "in_rev-vdW-DF2": {"bonded": "Mo to 3 Mo; N to 1 Mo (×3)", "bonded_on_the_clean_face": "Mo to 5 Mo; N to 1 Mo (×4); C to 1 Mo; H to 1 Mo", "bonds_to_the_slab_Å": {"Mo1–Mo(s)": [2.74, 2.96, 3.24], "N15–Mo(s)": [2.05], "N34–Mo(s)": [2.17], "N43–Mo(s)": [2.22]}, "own_bonds_Å": {"C2–C6": 1.53, "C6–C7": 1.53, "C6–C11": 1.53, "Mo1–N15": 1.92, "C6–N15": 1.48, "C16–C20": 1.54, "C20–C21": 1.54, "C20–C25": 1.54, "Mo1–N29": 1.8, "C20–N29": 1.45, "Mo1–N34": 2.12, "C30–N34": 1.48, "N34–C35": 1.46, "Mo1–N43": 2.11, "C39–N43": 1.47, "N43–C44": 1.47}, "bader_charge_e": -0.74, "bader_charges_e": {"Mo1": 1.75, "C2": 0.03, "C6": 0.36, "C7": -0.03, "C11": 0.01, "N15": -1.15, "C16": 0.02, "C20": 0.39, "C21": 0.03, "C25": 0.03, "N29": -1.04, "C30": 0.28, "N34": -1.1, "C35": 0.27, "C39": 0.27, "N43": -1.09, "C44": 0.28}, "work_function_eV": {"the_layer_alone": 3.72, "with_it": 3.17}, "wavenumbers_cm-1": "46 57 58 85 89 98 105 124 131 137 158 165 173 184 188 200 207 218 222 235 246 258 261 263 271 276 289 298 313 315 325 349 350 357 359 375 381 403 449 457 466 473 486 490 506 521 543 550 601 779 782 885 887 888 890 900 906 924 933 948 995 997 1004 1005 1007 1013 1047 1058 1080 1098 1105 1110 1113 1148 1174 1175 1182 1184 1196 1197 1209 1300 1333 1336 1337 1350 1356 1361 1368 1381 1381 1388 1391 1404 1406 1411 1412 1416 1419 1422 1426 1430 1430 1438 1442 1442 1445 1457 1460 1462 1490 2614 2794 2824 2875 2878 2896 2898 2923 2937 2942 2944 2944 2946 2948 2950 2952 2952 2979 2989 3003 3006 3013 3015 3019 3023 3026 3029 3036 3042 3057", "to_the_nearest_spectators_Å": ["H14–H(l) 2.03", "H9–H(l) 2.13", "H40–N(l) 2.35"], "structure_Å": "Mo1 0.00 0.00 2.31; C2 0.09 3.37 3.75; H3 -0.60 2.65 4.22; H4 0.37 4.12 4.50; H5 -0.44 3.87 2.93; C6 1.33 2.64 3.23; C7 2.28 3.66 2.59; H8 2.62 4.43 3.31; H9 1.79 4.18 1.74; H10 3.21 3.14 2.27; C11 2.03 1.94 4.40; H12 1.32 1.26 4.89; H13 2.37 2.68 5.14; H14 2.89 1.35 4.07; N15 0.94 1.67 2.18; C16 -1.42 -2.24 5.33; H17 -2.39 -2.01 4.87; H18 -1.60 -2.58 6.36; H19 -0.97 -3.08 4.78; C20 -0.49 -1.01 5.35; C21 -1.16 0.12 6.14; H22 -2.10 0.43 5.65; H23 -0.51 1.00 6.20; H24 -1.40 -0.21 7.16; C25 0.83 -1.41 6.04; H26 0.63 -1.75 7.07; H27 1.32 -2.24 5.50; H28 1.53 -0.57 6.08; N29 -0.18 -0.53 4.02; C30 -2.54 1.68 2.37; H31 -1.88 2.45 1.96; H32 -3.55 1.84 1.94; H33 -2.60 1.78 3.47; N34 -2.07 0.34 1.99; C35 -3.02 -0.64 2.51; H36 -2.70 -1.67 2.30; H37 -3.16 -0.53 3.61; H38 -4.05 -0.46 2.09; C39 0.29 -2.91 2.09; H40 0.73 -3.82 1.66; H41 -0.77 -2.87 1.80; H42 0.35 -2.95 3.19; N43 1.00 -1.72 1.60; C44 2.38 -1.72 2.13; H45 2.92 -0.83 1.77; H46 2.92 -2.61 1.77; H47 2.37 -1.71 3.24; Mo(s) 0.67 -1.33 -0.56; Mo(s) -1.35 0.25 -0.06; Mo(s) 1.07 1.70 0.14; H(l) 4.18 0.72 2.64; H(l) 0.64 5.85 2.38; N(l) 1.75 -5.93 1.52"}, "doubts": ["Some of these results are doubtful; see the notes after them."], "notes_on_the_results": {"doubts": ["On PET-MAD 6 of 56 starts of Mo((CH3)3CN)2(N(CH3)2)2* broke up, so it may split where it reaches the slab, as most of those starts put it in a ready hole in the layer. Its state is only the lowest that stayed whole.", "In rev-vdW-DF2 3 of 7 starts of Mo((CH3)3CN)2(N(CH3)2)2* on the clean face didn't stay as they were. The lowest of those became Mo((CH3)3CN)2(N(CH3)2)* + N(CH3)2*, 1.67 eV below the given state, which may be short-lived."]}, "run_times": ["a search for a fragment's layers with the learned potential PET-MAD (225 atoms): 6,111 s on 16 vCPUs (AMD EPYC).", "anneals by molecular dynamics, and relaxations with a learned potential, and not DFT (141 atoms): 109 s on one shared H100.", "relaxations with a learned potential, and not DFT, 2 runs (141 to 188 atoms): 2 s each on one shared H100.", "rev-vdW-DF2 relaxation of a slab in our DFT code, 9 runs (141 to 188 atoms): 287 to 849 s each on 16 vCPUs (AMD EPYC, Intel Xeon).", "rev-vdW-DF2 single point on a slab in our DFT code, with a search for lower electronic states, 6 runs (141 to 188 atoms): 62 to 1,261 s each on 16 vCPUs (AMD EPYC, Intel Xeon).", "a search for a fragment's poses with the learned potential PET-MAD (146 atoms): 4,624 s on 16 vCPUs (Intel Xeon).", "a search for a fragment's poses among spectators with the learned potential PET-MAD (188 atoms): 2,800 s on 16 vCPUs (AMD EPYC).", "a search for spectators' places around a held fragment with the learned potential PET-MAD (188 atoms): 261 s on 16 vCPUs (AMD EPYC).", "r²SCAN+rVV10 single point on a slab in our DFT code, with a search for lower electronic states, 4 runs (141 to 188 atoms): 404 to 518 s each on 16 vCPUs (AMD EPYC, Intel Xeon).", "optB88-vdW single point on a slab in our DFT code, with a search for lower electronic states, 4 runs (141 to 188 atoms): 76 to 129 s each on 16 vCPUs (AMD EPYC).", "RPBE single point on a slab in our DFT code, with a search for lower electronic states, 4 runs (141 to 188 atoms): 66 to 178 s each on 16 vCPUs (AMD EPYC, Intel Xeon).", "rev-vdW-DF2 force constants of an adsorbate by finite differences in our DFT code, 8 runs (188 atoms): 1,903 to 3,105 s each on 16 vCPUs (Intel Xeon).", "rev-vdW-DF2 relaxation with a molecule's height held in our DFT code, with the learned potential PET-MAD choosing the steps, 2 runs (188 atoms): 836 to 2,646 s each on 16 vCPUs (AMD EPYC, Intel Xeon)."]}